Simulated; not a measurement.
{"formula": "Cd4TeSe3", "space_group": "R3m", "property": "point defect", "of": {"defect": "Li on Cd's site", "site": ["Cd", "3a", 0, 0, 0.747]}, "method": {"name": "r²SCAN+rVV10 supercell at one k-point, searched from several starting structures in PBEsol, corrected for its size, and set against HSE06's band edges", "program": "VASP 6.6.1, with our DFT code for the band edges and the permittivity, and pydefect 0.10.1 for the correction", "known_error": "Twenty-four acceptors' levels were 0.26 eV from measured ones on average, and mostly too deep; formation energies were 0.5 eV off for Schottky and Frenkel pairs, nearly all in halides, and a like calculation of neutral oxygen vacancies was 0.8 eV off."}, "notes": ["Only the nearest neighbours are listed, so longer bonds may be left out.", "The remaining notes are on the crystal's structure and ground state.", "The ground state's two gaps alone don't show whether spin–orbit coupling has inverted the bands.", "With spin–orbit coupling a gap in r²SCAN+rVV10 is usually too narrow, unless the bands are inverted, so it needn't be nearer the real one than the gap without."], "caution": "Some of these results are doubtful; see the notes after them.", "values": {"host_band_gap_eV": 0.92, "stable_charges": [0, -1], "transition_levels": [{"charges": "0/-1", "above_valence_band_eV": 0.09, "below_conduction_band_eV": 0.83, "kind": "shallow acceptor"}], "formation_energy_with_fermi_level_at_valence_band_top_eV": {"0": 0.67, "-1": 0.75}, "formation_energy_with_fermi_level_in_mid_gap_eV": 0.29, "growth_for_these_energies": {"favours_the_defect": "most", "chemical_potentials_from_elements_at_0_K_eV": {"Li": -1.92, "Cd": -1.03}, "in_equilibrium_with": ["the phases into which the crystal would decompose, in its place", "elemental Te", "solid CdSe from the Materials Project", "solid Li₂Se from the Materials Project"]}}, "structure": {"cell": {"a": 4.388, "c": 42.991}, "sites": [["Cd", "3a", 0, 0, 0], ["Cd", "3a", 0, 0, 0.2419], ["Cd", "3a", 0, 0, 0.4943], ["Cd", "3a", 0, 0, 0.747], ["Te", "3a", 0, 0, 0.3074], ["Se", "3a", 0, 0, 0.0612], ["Se", "3a", 0, 0, 0.5559], ["Se", "3a", 0, 0, 0.8085]], "relaxed_in": "r²SCAN+rVV10", "starting_structure": "a calculated one from the Alexandria database"}, "ground_state": {"method": "r²SCAN+rVV10", "program": "our DFT code", "energy_above_hull_meV_per_atom": 14, "magnetic_order": "none"}, "notes_on_the_results": {"notes": ["Charges from +1 to −1 were calculated, in a supercell of 56 atoms whose images lie 11.6 Å apart. There, at one mean-value k-point, away from Γ, VASP relaxed ten defect structures with PBEsol, and then, with r²SCAN+rVV10, the best at each charge that the defect held. A relaxation stops, often at its first step in the second functional, once it is predicted to gain under 4 meV more in the first or 8 meV in the second, and that gain is counted. One that runs out of steps may have up to 50 meV left. The size correction (after Kumagai and Oba) uses a static permittivity of 9.8 to 10.0 by axis, from our DFT code's perturbation theory with r²SCAN. That functional gives this crystal a direct gap of only 0.53 eV, so the permittivity is a rough one, from a coarse k-mesh that avoids the points of high symmetry. Of three sites it is on the one that is lowest at a charge of −1, by 0.02 and 0.16 eV in PBEsol. Its other charges were started only there, and on another site its levels may differ. Of the four sites that Cd has, only three were calculated.", "Aligned by the mean electrostatic potential, HSE06's valence-band top lies 0.22 eV below r²SCAN+rVV10's, and its conduction-band bottom 0.24 eV above r²SCAN+rVV10's, whose gap is 0.46 eV with the supercell's settings. These values leave out spin–orbit coupling, which narrows the ground state's gap by 0.26 eV. Unless it is said below, a deep level stays put while those edges move, so its depth changes by that edge's shift.", "The level (0/−1) is shallow: no deeper state of its hole was found by a search that began in PBEsol, and a hydrogen-like model with a calculated band mass of 0.62 free-electron masses binds it by roughly 0.085 eV.", "At a charge of −1, it has 4 Se at 2.55 to 2.59 Å, where Cd had 4 Se at 2.66 Å.", "These energies put the crystal 14 meV per atom above its competing phases of other formulas, which is within the functional's error, so it is taken as level with them, which narrows the chemical potentials' range or fixes them.", "With the Fermi level at the valence-band top, the formation energy is 1.89 eV at a charge of +1. By these runs that charge is never stable, and in a larger cell the defect may not keep it.", "With the Fermi level less than 0.16 eV below the conduction-band bottom its energy is below zero, so it would form until it had pushed the Fermi level back.", "The remaining notes are on the crystal's structure and ground state.", "Another structure of this formula, one from the Materials Project in space group Pmm2, lies 6 meV per atom below the crystal.", "In r²SCAN+rVV10, a gap as narrow as this crystal's is often half the real one, or less."]}, "run_times": {"this_property": ["Our DFT code, r²SCAN single point, 2 runs (8 atoms): 10 s (49 k-points) and 12 s (196 k-points) on 4 vCPUs (AMD EPYC).", "Our DFT code, r²SCAN single point with band energies, 3 runs (8 atoms): from 11 s (100 k-points, bands at 4 k-points) to 22 s (98 k-points, bands at 59 k-points) on 4 vCPUs (AMD EPYC), summing to 45 s.", "Our DFT code, HSE06 single point (8 atoms, 100 k-points): 40 min on 16 vCPUs (AMD EPYC).", "Our DFT code, r²SCAN DFPT permittivity and Born charges with their ground state (8 atoms, 49 k-points): 7.3 min on 4 vCPUs (AMD EPYC).", "Our DFT code, r²SCAN DFPT Γ-point phonons with their ground state (8 atoms, 49 k-points): 9.7 min on 16 vCPUs (AMD EPYC).", "pydefect, finite-size charge corrections, 9 runs: 2 to 4 s each on 4 vCPUs, summing to 27 s.", "Its runs, timed or not, include those on the perfect crystal, and any on an element, but not those behind its hull of competing phases."]}}